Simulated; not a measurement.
{"formula": "LaCu3", "space_group": "Pnma", "property": "orbital make-up of the electronic states", "method": {"name": "r²SCAN, with Löwdin's projections of the states", "program": "our DFT code", "known_error": "In our tests on 61 crystals, our DFT code and VASP agreed within 0.05 eV on a centre and 1 point on a share nine times in ten, but another choice of orbitals often changes a share by 10 to 60% of itself, and typically moves a centre by 0.1 eV, or by 0.3 for an early metal's d and 0.7 for a metal's p."}, "notes": ["Our DFT code projects the states on free atoms' orbitals, made orthogonal by Löwdin's method, and our own script averages over energy, so counts and shares are approximate.", "A shell's centre is the mean energy of the middle 80% of its filled states, over all its element's atoms, and its marks are the means around their 10% and 90% points. Its count includes its share of the bonds, so a formally empty shell has one too.", "Energies are from the Fermi level, and states are counted down to −12 eV, or −17 for La 5d. A shell may have gaps between its marks, so its centre is a mean and needn't be a level. Weight in a distant band can pull a mark far out, and the centre too.", "Densities of states are of both spins, and are converged to about 5%, except beside narrow peaks and in dips. Those at the Fermi level are averaged over about 0.1 eV, so beside a steep edge they take in its tail.", "The rest of the states lies in shells that aren't named, such as most elements' outer s, or in no orbital, as between the atoms. Most metals' empty p shells aren't projected on, so their neighbours' counts and shares take in part of that weight.", "The d shell of La is wide enough to take in part of the neighbours' states, so its weight in the filled states and at the Fermi level can be too high.", "The f shell of La is empty in the free atom, so its count is mixed in from other states, and its weight in the filled states and at the Fermi level depends much on the projection."], "caution": "The crystal's structure or ground state is in some doubt; see the notes after the results.", "values": {"filled_shells": {"La 5d": {"electrons_per_atom": 2.5, "centre_eV": -2.54, "lower_mark_eV": -5.1, "upper_mark_eV": -0.3}, "La 4f": {"electrons_per_atom": 0.2, "centre_eV": -2.07, "lower_mark_eV": -4.1, "upper_mark_eV": -0.2}, "Cu 3d": {"electrons_per_atom": 9.7, "centre_eV": -3.19, "lower_mark_eV": -4.2, "upper_mark_eV": -2.3}}, "states_at_the_fermi_level_per_eV_per_atom": 0.45, "mean_states_per_eV_per_atom_in_ranges_from_the_fermi_level": {"−1.5 to 0 eV": 0.43, "−0.3 to 0 eV": 0.45, "0 to 0.3 eV": 0.53, "0 to 1.5 eV": 0.62}, "shares_at_the_fermi_level_percent": {"La 5d": 47, "Cu 3d": 12, "La 4f": 5, "the rest": 36}, "states_at_the_fermi_level_per_eV_per_atom_of_its_element": {"La 5d": 0.85, "La 4f": 0.093, "Cu 3d": 0.074}}, "structure": {"cell": {"a": 7.521, "b": 6.791, "c": 5.494}, "sites": [["La", "4c", 0.0454, 0.25, 0.1259], ["Cu", "4c", 0.3709, 0.25, 0.8416], ["Cu", "8d", 0.1584, 0.0632, 0.5808]], "relaxed_in": "r²SCAN", "starting_structure": "a calculated one from the Alexandria database"}, "ground_state": {"method": "r²SCAN", "program": "our DFT code", "energy_above_hull_meV_per_atom": 23, "magnetic_order": "none"}, "notes_on_the_results": {"notes": ["Within 1.5 eV of the Fermi level the density of states, per eV and atom and averaged over about 0.1 eV, is highest (0.81) at +1.15 eV. Within 1.5 eV of the Fermi level it is lowest (0.22) at −1.10 eV.", "The remaining notes are on the crystal's structure and ground state.", "Learned potentials relaxed some other structures of this formula and put them higher, and DFT didn't calculate them, so one may still be lower."]}, "run_times": {"this_property": ["Our DFT code, r²SCAN single point with density of states (16 atoms, 210 k-points, 1,080-point k-mesh for the density of states): 93 s on 16 vCPUs (Intel Xeon)."]}}